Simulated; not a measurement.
{"formula": "SrPt2Sn4", "space_group": "Pnma", "property": "Bader charges", "method": {"name": "r²SCAN, with Bader's analysis of the density", "program": "our DFT code", "known_error": "In our tests on over 100 crystals, our DFT code's and VASP's mean charges of an element differed by 0.01 e in the median, and by about 0.3 e at most, in perchlorates, where our DFT code's match a calculation with all the electrons."}, "notes": ["Sites are numbered by element in the order of the structure's list, and are given only where an element's atoms differ by 0.05 e or more.", "A Bader charge is not an oxidation state: in a salt it's usually smaller, and in an alloy it also counts how the atoms share the space.", "Our own script averages the atoms' charges, and gives any maximum of the density on a bond between two like atoms of a non-metal or metalloid to those atoms.", "Electrons between the atoms, as in an electride, count as an atom's unless the density has a maximum there.", "The values leave out spin–orbit coupling."], "values": {"mean_charges_e": {"Sr": 1.35, "Pt": -1.35, "Sn": 0.34}, "charges_of_unlike_sites_e": {"Sn1": 0.6, "Sn2": 0.19, "Sn3": 0.34, "Sn4": 0.22}, "mean_basin_volumes_Å3": {"Sr": 18.2, "Pt": 25.7, "Sn": 22.7}}, "structure": {"cell": {"a": 18.825, "b": 4.575, "c": 7.451}, "sites": [["Sr", "4c", 0.1432, 0.25, 0.0176], ["Pt", "4c", 0.2122, 0.25, 0.5338], ["Pt", "4c", 0.4671, 0.25, 0.7477], ["Sn", "4c", 0.0656, 0.25, 0.4775], ["Sn", "4c", 0.3057, 0.25, 0.235], ["Sn", "4c", 0.3185, 0.25, 0.821], ["Sn", "4c", 0.4669, 0.25, 0.3677]], "relaxed_in": "r²SCAN", "starting_structure": "a calculated one from the Alexandria database"}, "ground_state": {"method": "r²SCAN", "program": "our DFT code", "energy_above_hull_meV_per_atom": 24, "magnetic_order": "none"}, "run_times": {"this_property": ["Our DFT code, r²SCAN single point with Bader charges (28 atoms, 140 k-points): 57 s on 16 vCPUs (Intel Xeon)."]}}